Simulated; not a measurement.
{"formula": "SrFe2OS2", "space_group": "Pmmn", "property": "phonon spectrum", "method": {"name": "harmonic phonons by finite displacements in r²SCAN", "program": "The DFT code for the forces and phonopy 4.13 for the interpolation, with our own scripts for the force constants and sums", "known_error": "In our tests of r²SCAN on magnetic insulators, mostly with a U, the highest optical frequency at Γ, without any longitudinal shift, was typically 1% from the measured one and at worst 35% (17 crystals), and the entropy, which lacks the spins' part, up to 22% too low (4)."}, "notes": ["The force constants are from frozen waves at 12 distinct wavevectors, on a superlattice that is at least 12 Å across.", "Its magnetic state has less symmetry than its space group, as has any distortion that comes with it, which can split modes, and where it makes two kinds of one named point, the softer is listed.", "The LO–TO splitting is from Born charges and ε∞ found by perturbation theory with PBEsol+U, on the crystal as relaxed in PBEsol+U, with a U of 3.5 eV on Fe, so the longitudinal modes and the highest frequency are less sure than the rest.", "The sums over the modes are given whether or not the crystal survives to each temperature, and leave out anharmonicity, thermal expansion and the spins' part.", "An instability between the calculated wavevectors could be missed, as could a weak one to a uniform strain.", "The Debye temperature is that of a Debye spectrum with the same mean frequency, and can lie far from the usual one, which rests on the sound waves.", "The dispersion's lines are in the reciprocal axes of the conventional cell, and run from Γ up to the wave that doubles the primitive cell. A point with * is interpolated, which is least sure for the lowest branches, and can make a real mode imaginary. At ζ = 0 the longitudinal modes have their shift for that direction. The moments make some equivalent directions unlike. Each line is only one of those, and its indices don't say which.", "Wavevectors q are in the reciprocal axes of the conventional cell.", "The remaining notes are on the crystal's structure and ground state.", "r²SCAN can choose the wrong magnetic order, or give one to a crystal that really has none."], "caution": "The crystal's structure or ground state is in some doubt; see the notes after the results.", "values": {"has_imaginary_modes": false, "highest_frequency_cm-1": 647, "optical_frequencies_at_gamma_cm-1": [82, 83, 94, 98, 100, 119, 121, 123, 127, 134, 148, 149, 167, 178, 205, 214, 235, 236, 243, 282, 282, 290, 291, 293, 300, 308, 320, 322, 333, 422, 431, 587, 644], "frequencies_at_zone_boundary_cm-1": {"q = (0, 1/2, 0)": [46, 46, 49, 49, 80, 80, 113, 113, 115, 115, 118, 118, 141, 141, 159, 159, 192, 192, 221, 221, 249, 249, 283, 283, 290, 290, 297, 297, 313, 313, 328, 328, 425, 425, 647, 647], "q = (0, 0, 1/2)": [59, 64, 69, 71, 74, 77, 89, 102, 103, 114, 121, 133, 139, 148, 157, 175, 181, 209, 217, 236, 239, 250, 284, 285, 287, 290, 294, 300, 313, 324, 328, 332, 447, 455, 585, 630], "q = (0, 1/2, 1/2)": [65, 65, 74, 74, 78, 78, 93, 93, 108, 108, 129, 129, 145, 145, 155, 155, 194, 194, 224, 224, 252, 252, 285, 285, 288, 288, 296, 296, 316, 316, 327, 327, 445, 445, 621, 621], "q = (1/2, 0, 0)": [72, 75, 84, 92, 95, 98, 104, 107, 108, 129, 134, 137, 169, 169, 174, 174, 178, 197, 217, 235, 237, 241, 251, 267, 284, 289, 312, 318, 318, 320, 329, 334, 400, 416, 591, 606], "q = (1/2, 0, 1/2)": [77, 80, 88, 94, 96, 97, 99, 105, 106, 130, 135, 140, 151, 155, 173, 174, 195, 206, 216, 235, 237, 245, 252, 267, 284, 291, 312, 315, 317, 319, 321, 332, 402, 420, 595, 603], "q = (1/2, 1/2, 1/2)": [79, 79, 87, 87, 98, 98, 107, 107, 117, 117, 138, 138, 160, 160, 162, 162, 198, 198, 226, 226, 248, 248, 257, 257, 287, 287, 312, 312, 318, 318, 327, 327, 409, 409, 600, 600], "q = (1/2, 1/2, 0)": [81, 81, 88, 88, 92, 92, 101, 101, 122, 122, 134, 134, 161, 161, 177, 177, 191, 191, 224, 224, 245, 245, 256, 256, 285, 285, 314, 314, 320, 320, 330, 330, 406, 406, 600, 600]}, "dispersion_cm-1": {"(ζ, 0, 0)": {"ζ = 0": [0, 0, 0, 82, 83, 94, 98, 100, 119, 122, 123, 129, 134, 148, 149, 167, 178, 205, 214, 235, 236, 243, 282, 290, 291, 293, 301, 308, 320, 322, 333, 364, 423, 431, 587, 644], "ζ = 1/4": [55, 58, 77, 90, 94, 102, 106, 108, 115, 117, 129, 140, 141, 157, 167, 176, 181, 197, 213, 231, 232, 237, 273, 274, 281, 290, 311, 313, 320, 320, 323, 333, 413, 424, 586, 616], "ζ = 1/2": [72, 75, 84, 92, 95, 98, 104, 107, 108, 129, 134, 137, 169, 169, 174, 174, 178, 197, 217, 235, 237, 241, 251, 267, 284, 289, 312, 318, 318, 320, 329, 334, 400, 416, 591, 606]}, "(0, ζ, 0)": {"ζ = 0": [0, 0, 0, 82, 83, 95, 98, 100, 121, 123, 127, 130, 134, 148, 149, 167, 178, 205, 214, 235, 243, 260, 282, 282, 290, 291, 293, 301, 309, 320, 322, 333, 422, 431, 644, 644], "ζ = 1/4*": [24, 25, 41, 68, 71, 103, 105, 107, 112, 119, 124, 125, 137, 146, 152, 165, 181, 201, 215, 231, 245, 256, 282, 283, 290, 291, 294, 299, 311, 317, 324, 332, 422, 429, 645, 645], "ζ = 1/2": [46, 46, 49, 49, 80, 80, 113, 113, 115, 115, 118, 118, 141, 141, 159, 159, 192, 192, 221, 221, 249, 249, 283, 283, 290, 290, 297, 297, 313, 313, 328, 328, 425, 425, 647, 647]}, "(0, 0, ζ)": {"ζ = 0": [0, 0, 0, 82, 83, 94, 98, 100, 119, 123, 124, 134, 136, 148, 149, 178, 191, 205, 214, 235, 236, 248, 282, 283, 290, 291, 293, 301, 308, 322, 333, 338, 431, 470, 587, 644], "ζ = 1/4*": [34, 38, 62, 78, 79, 86, 92, 96, 109, 117, 129, 130, 140, 148, 153, 176, 185, 208, 215, 236, 237, 250, 283, 284, 289, 291, 293, 300, 312, 324, 328, 335, 438, 465, 586, 637], "ζ = 1/2": [59, 64, 69, 71, 74, 77, 89, 102, 103, 114, 121, 133, 139, 148, 157, 175, 181, 209, 217, 236, 239, 250, 284, 285, 287, 290, 294, 300, 313, 324, 328, 332, 447, 455, 585, 630]}}, "density_of_states": {"bin_width_cm-1": 40, "percent_of_modes": [1, 7, 18, 14, 10, 8, 8, 17, 7, 0, 5, 1, 0, 0, 2, 3, 0]}, "mean_frequency_cm-1": 228, "mean_frequency_by_element_cm-1": {"Sr": 117, "Fe": 188, "O": 396, "S": 239}, "debye_temperature_of_the_mean_frequency_K": 437, "widest_gap_cm-1": 114, "branch_groups": [{"branches": 32, "range_cm-1": [0, 364], "kinetic_energy_percent": {"S": 37, "Fe": 35, "Sr": 19}}, {"branches": 2, "range_cm-1": [400, 471], "kinetic_energy_percent": {"O": 65, "Fe": 31}}, {"branches": 2, "range_cm-1": [585, 647], "kinetic_energy_percent": {"O": 89, "Fe": 10}}], "zero_point_energy_meV_per_atom": 42.4, "vibrational_free_energy_meV_per_atom": {"50 K": 42, "100 K": 39, "200 K": 24, "298 K": -1, "600 K": -118, "1000 K": -332}, "vibrational_entropy_J_per_K_mol_atoms": {"50 K": 2.6, "100 K": 8.8, "200 K": 20.1, "298 K": 28.5, "600 K": 44.8, "1000 K": 57.3}, "isochoric_heat_capacity_J_per_K_mol_atoms": {"50 K": 5.5, "100 K": 12.7, "200 K": 19.6, "298 K": 22.1, "600 K": 24.1, "1000 K": 24.6}, "isochoric_specific_heat_at_298_K_J_per_g_K": 0.474, "mean_on_site_force_constant_N_per_m": {"Sr": 83, "Fe": 156, "O": 173, "S": 120}, "rms_displacement_along_one_axis_at_298_K_Å": {"Sr": 0.1, "Fe": 0.098, "O": 0.1, "S": 0.095}, "rms_displacement_along_one_axis_at_0_K_Å": {"Sr": 0.044, "Fe": 0.047, "O": 0.06, "S": 0.052}, "rms_displacement_by_axis_at_298_K_Å": {"Sr": {"a": 0.085, "b": 0.109, "c": 0.104}, "Fe": {"a": 0.09, "b": 0.102, "c": 0.101}, "O": {"a": 0.104, "b": 0.09, "c": 0.106}, "S": {"a": 0.092, "b": 0.099, "c": 0.094}}}, "structure": {"origin_choice": 2, "cell": {"a": 3.857, "b": 9.212, "c": 6.323}, "sites": [["Sr", "2a", 0.25, 0.25, 0.0017], ["Fe", "4e", 0.25, 0.5704, 0.3847], ["O", "2b", 0.25, 0.75, 0.2462], ["S", "4e", 0.25, 0.5481, 0.7469]], "relaxed_in": "r²SCAN", "starting_structure": "a calculated one from the Materials Project"}, "ground_state": {"method": "r²SCAN", "program": "dft", "energy_above_hull_meV_per_atom": 0, "magnetic_order": "antiferromagnetic"}, "notes_on_the_results": {"notes": ["The optical frequencies at Γ are without the shift of the longitudinal modes, which takes none above the highest.", "The zone's boundary is listed only where a wave doubles the cell. The softest mode there has 38% of its kinetic energy on Fe, 36% on Sr and 21% on S, and moves the atoms mostly along c.", "The forces are those of its calculated antiferromagnetic order at 0 K.", "The remaining notes are on the crystal's structure and ground state.", "In its magnetic order, a distortion strains the crystal by up to 1.0% and shifts atoms by up to 0.05 Å, which is averaged out in the structure that is given.", "Without a U, the gap in r²SCAN of a compound with moments on an open d shell can be several times too narrow."]}, "run_times": {"this_property": ["r²SCAN single point, 125 runs (spin-polarised): from 27 s (24 atoms, 128 k-points) to 10 min (48 atoms, 64 k-points) on 16 vCPUs, summing to 6.4 h.", "PBEsol+U single point, 4 runs (24 atoms, spin-polarised): from 13 s (12 k-points, light settings) to 24 s (24 k-points) on 4 vCPUs (AMD EPYC), summing to 75 s.", "PBEsol+U single point (24 atoms, 80 k-points, spin-polarised): 17 s on 16 vCPUs (AMD EPYC).", "PBEsol+U search for the lowest filling of the orbitals, 2 runs (24 atoms, 8 k-points, spin-polarised, light settings): 19 to 62 s each on 4 vCPUs (AMD EPYC).", "PBEsol+U relaxation (24 atoms, 24 k-points, spin-polarised, 9 steps): 32 s on 16 vCPUs (AMD EPYC).", "PBEsol+U single point with band energies, 3 runs (24 atoms, 80 k-points, spin-polarised): from 26 s (bands at 15 k-points) to 42 s (bands at 76 k-points) on 16 vCPUs (AMD EPYC), summing to 97 s.", "PBEsol+U DFPT permittivity and Born charges with their ground state (24 atoms, 36 k-points, 144-point k-mesh for the field's response in a reduced basis, spin-polarised): 8.4 min on 16 vCPUs (AMD EPYC).", "phonopy, phonon spectrum and thermal properties from given force constants (12 atoms): 7 s on 4 vCPUs (Intel Xeon).", "phonopy, phonon density of states from given force constants (12 atoms): 3 s on 4 vCPUs (Intel Xeon).", "phonopy, phonon dispersion from given force constants (12 atoms): 1 s on 4 vCPUs (Intel Xeon).", "Together these used 105 vCPU-hours."]}}